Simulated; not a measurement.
{"formula": "CsTiF4", "space_group": "P4/nmm", "property": "band gap", "method": {"name": "HSE06, without phonons or spin–orbit coupling", "program": "dft", "known_error": "In our tests on 44 magnetic insulators of 3d metals, HSE06 missed the measured gap, mostly an edge of absorption, by 0.7 eV on average, and was usually too wide."}, "notes": ["Excitations within a partly filled d shell can absorb light far below this gap.", "The remaining notes are on the crystal's structure and ground state.", "r²SCAN+U can choose the wrong magnetic order, or give one to a crystal that really has none.", "A U can give moments to a compound with one d electron that really has none, as it does the metal SrVO₃, and VO₂, whose ions really pair."], "structure": {"origin_choice": 2, "cell": {"a": 7.994, "c": 6.478}, "sites": [["Cs", "2a", 0.75, 0.25, 0], ["Cs", "2c", 0.25, 0.25, 0.0618], ["Ti", "4e", 0, 0, 0.5], ["F", "8i", 0.25, 0.5047, 0.4389], ["F", "8j", 0.0369, 0.0369, 0.7848]], "relaxed_in": "r²SCAN+U (U = 1.4 eV on Ti)", "starting_structure": "a measured one from the Crystallography Open Database"}, "values": {"band_gap_eV": 3.52, "gap_type": "direct", "valence_top_at": "Z", "conduction_bottom_at": "Z", "least_direct_gap_eV": 3.52, "sizes_of_the_largest_moments_within_atomic_spheres_μB": {"Ti": 0.7}}, "ground_state": {"method": "r²SCAN+U", "program": "dft", "energy_above_hull_meV_per_atom": 0, "band_gap_eV": 2.25, "magnetic_order": "antiferromagnetic"}, "notes_on_the_results": {"notes": ["The valence bands are as high at Γ, to within 0.01 eV."]}, "run_times": {"this_property": ["HSE06 single point (24 atoms, 16 k-points, spin-polarised): 30 s on 16 vCPUs (AMD EPYC)."]}}